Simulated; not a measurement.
{"formula": "Sm4N2S3", "space_group": "C2/m", "property": "orbital make-up of the electronic states", "method": {"name": "r²SCAN, with Löwdin's projections of the states", "program": "our DFT code", "known_error": "In our tests on 61 crystals, our DFT code and VASP agreed within 0.05 eV on a centre and 1 point on a share nine times in ten, but another choice of orbitals often changes a share by 10 to 60% of itself, and typically moves a centre by 0.1 eV, or by 0.3 for an early metal's d and 0.7 for a metal's p."}, "notes": ["Our DFT code projects the states on free atoms' orbitals, made orthogonal by Löwdin's method, and our own script averages over energy, so counts and shares are approximate.", "A shell's centre is the mean energy of the middle 80% of its filled states, over all its element's atoms, and its marks are the means around their 10% and 90% points. Its count includes its share of the bonds, so a formally empty shell has one too.", "What a shell has below the lowest energy that is counted, as in the 2s bands of N, O and F, is left out, so its count can be short.", "Energies are from the valence-band top, and states are counted down to −12 eV. A shell may have gaps between its marks, so its centre is a mean and needn't be a level. Weight in a distant band can pull a mark far out, and the centre too.", "The shares of the highest filled and the lowest empty state are means over any states that are degenerate with them. Those within 0.3 eV can differ, since a flatter band nearby can outweigh that state.", "The rest of the states lies in shells that aren't named, such as most elements' outer s, or in no orbital, as between the atoms. Most metals' empty p shells aren't projected on, so their neighbours' counts and shares take in part of that weight.", "The d shell of Sm is wide enough to take in part of the neighbours' states, so its weight in the filled states can be too high.", "The remaining notes are on the crystal's structure and ground state.", "Sm is calculated as trivalent, with its 4f electrons held in the core, so their moment and levels are left out. Its PAW file is pslibrary's, regenerated with an added f projector that was set by agreement with VASP.", "Sm's empty 4f level may really lie below the conduction band, and narrow the gap.", "The gap in r²SCAN is typically 20 to 30% too narrow, by our tests."], "caution": "The crystal's structure or ground state is in some doubt; see the notes after the results.", "values": {"filled_shells": {"Sm 5d": {"electrons_per_atom": 1.7, "centre_eV": -2.39, "lower_mark_eV": -8.5, "upper_mark_eV": -0.9}, "N 2p": {"electrons_per_atom": 4.0, "centre_eV": -1.16, "lower_mark_eV": -2.3, "upper_mark_eV": -0.5}, "S 3p": {"electrons_per_atom": 4.8, "centre_eV": -2.43, "lower_mark_eV": -3.5, "upper_mark_eV": -1.1}}, "shares_within_0.3_eV_of_the_valence_band_top_percent": {"N 2p": 61, "S 3p": 25, "Sm 5d": 10, "the rest": 4}, "shares_within_0.3_eV_of_the_conduction_band_bottom_percent": {"Sm 5d": 79, "S 3p": 11, "N 2p": 4, "the rest": 6}, "shares_of_the_highest_filled_state_percent": {"N 2p": 61, "S 3p": 27, "Sm 5d": 8, "the rest": 4}, "shares_of_the_lowest_empty_state_percent": {"Sm 5d": 76, "S 3p": 12, "N 2p": 7, "the rest": 5}}, "structure": {"cell": {"a": 13.246, "b": 3.927, "c": 10.137, "beta": 128.82}, "sites": [["Sm", "4i", 0.2439, 0, 0.3529], ["Sm", "4i", 0.4367, 0, 0.1441], ["N", "4i", 0.3543, 0, 0.6397], ["S", "2a", 0, 0, 0], ["S", "4i", 0.1698, 0, 0.781]], "relaxed_in": "r²SCAN", "starting_structure": "a measured one from the Crystallography Open Database"}, "ground_state": {"method": "r²SCAN", "program": "our DFT code", "energy_above_hull_meV_per_atom": 0, "magnetic_order_without_4f_moments": "none"}, "notes_on_the_results": {"notes": ["The remaining notes are on the crystal's structure and ground state.", "Learned potentials relaxed some other structures of this formula and put them higher, and DFT didn't calculate them, so one may still be lower."]}, "run_times": {"this_property": ["Our DFT code, r²SCAN single point with density of states (9 atoms, 7×7×7 k-mesh, 15×15×15 k-mesh for the density of states): 60 s on 16 vCPUs (AMD EPYC)."]}}